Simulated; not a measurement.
{"formula": "Ag4CdGe2S7", "space_group": "Cc", "property": "surface energy and band edges", "of": {"face": "(1 1 -1)", "terminations": ["Ag (out of AgS), with S at 0.69 Å beneath it as cut", "S (out of AgS), with Ag at 0.35 Å beneath it as cut"]}, "method": {"name": "r²SCAN on a slab", "program": "dft"}, "notes": ["The cut shares one plane's atoms unevenly between the two sides, and a face that ends in a whole plane can have very different values.", "The cut breaks 7.8 Ag–S (2.48 to 2.70 Å) and 1.7 Cd–S (2.54 to 2.57 Å) bonds per nm², for the two new faces together.", "The slab's two sides differ, so its energy and stress are their means, and any pair of numbers is in the order of the terminations.", "The slab is bare and stoichiometric. A learned potential (PET-OMat) chose its cut.", "The remaining notes are on the crystal's structure and ground state.", "r²SCAN puts Cu's and Ag's filled d levels too high, so such a compound's gap is typically 0.6 to 1.1 eV too narrow, and can close."], "caution": "Some of these results are doubtful; see the notes after them.", "values": {"mean_surface_energy_J_per_m2": null, "ionisation_energy_eV": null, "electron_affinity_eV": null}, "structure": {"cell": {"a": 17.568, "b": 6.834, "c": 10.588, "beta": 93.36}, "sites": [["Ag", "4a", 0, 0.1178, 0], ["Ag", "4a", 0.0683, 0.2998, 0.3547], ["Ag", "4a", 0.2182, 0.3148, 0.0744], ["Ag", "4a", 0.2752, 0.1703, 0.4543], ["Cd", "4a", 0.4275, 0.1697, 0.1657], ["Ge", "4a", 0.138, 0.1799, 0.711], ["Ge", "4a", 0.349, 0.3279, 0.7849], ["S", "4a", 0.046, 0.3245, 0.8143], ["S", "4a", 0.1098, 0.1252, 0.1656], ["S", "4a", 0.1636, 0.3421, 0.5412], ["S", "4a", 0.2445, 0.1722, 0.8571], ["S", "4a", 0.3185, 0.3591, 0.2557], ["S", "4a", 0.3895, 0.1852, 0.6127], ["S", "4a", 0.4398, 0.2917, 0.9379]], "relaxed_in": "r²SCAN", "starting_structure": "a calculated one from the Materials Project", "slab": {"atoms": 84, "thickness_A": 16.5, "surface_cell": {"a": 9.43, "b": 12.6, "gamma": 104.0}}}, "ground_state": {"method": "r²SCAN", "program": "dft", "energy_above_hull_meV_per_atom": 4, "magnetic_order": "none"}, "notes_on_the_results": {"notes": ["As cut, the slab has an electric field inside, from a polar cut or from charge that passes between its sides, and it wasn't relaxed. Another termination of this face needn't have one. Such a field tilts a slab's levels, and makes its energy depend on its thickness. So its figures are unreliable, and none is given as a value."], "on_the_method": {"known_error": "None applies, since it gives no value."}}, "run_times": {"this_property": ["The learned potential PET-OMat, first guess at the structure, which DFT may not use (28 atoms): 10 s on 4 vCPUs (AMD EPYC).", "The learned potential PET-OMat, screening and relaxations of candidate slabs, 7 runs: from 94 s (at most 128 atoms, 1 face) to 12 min (at most 128 atoms, 17 faces) on 16 vCPUs, summing to 29 min.", "r²SCAN single point, 37 runs: from 17 s (28 atoms, 36 k-points) to 15 min (168 atoms, 18 k-points, cell with vacuum) on 16 vCPUs (AMD EPYC), summing to 2.3 h.", "r²SCAN single point, 4 runs (28 atoms): from 32 s (18 k-points) to 46 s (24 k-points) on 4 vCPUs (AMD EPYC), summing to 2.8 min.", "r²SCAN relaxation in a fixed cell, 3 runs (cell with vacuum): from 2.0 min (84 atoms, 3 k-points, 9 steps) to 10 min (140 atoms, 12 k-points, 6 steps) on 16 vCPUs (AMD EPYC), summing to 23 min.", "r²SCAN single point with band energies, 2 runs: 20 s (28 atoms, 30 k-points, bands at 1 k-point) and 15 min (140 atoms, 24 k-points, bands at 11 k-points, cell with vacuum) on 16 vCPUs (AMD EPYC).", "r²SCAN single point with band energies (28 atoms, 15 k-points, bands at 1 k-point): 30 s on 4 vCPUs (AMD EPYC).", "HSE06 single point with band energies (28 atoms, 30 k-points, bands at 2 k-points): 93 s on 32 vCPUs (AMD EPYC).", "HSE06 single point (84 atoms, 6 k-points, cell with vacuum): 2.3 h on 32 vCPUs (Intel Xeon).", "Together these used 128 vCPU-hours.", "These runs were for 11 cuts of its faces together."]}}